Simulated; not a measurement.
{"material": "amorphous SiO₂/largely crystalline HfO₂ with an oxide layer of 75% La and 25% Zr", "family": "dipole layers between amorphous silica and largely crystalline hafnia", "design": {"dopant": "La", "codopant": "Zr", "share": 25}, "added_cations_1e14_per_cm2": {"La": 5.44, "Zr": 1.81}, "method": "Learned potentials made this structure. NEP89 quenched the two films, and PET-MAD relaxed them, and then, with every mass set to 25 u, melted the middle of the stack at 5000 K, held it at 3200 K for 4.5 ps, cooled it to 1400 K in 9 ps and then to 100 K, and relaxed it. r²SCAN at 500 eV (PAW, Γ point, dipole correction) then relaxed it for up to 12 steps, towards 0.12 eV/Å. Atoms tagged 0 stayed where the potentials put them, and those tagged 2 moved as one body. The undoped stacks' and crystalline oxides' values were calculated beforehand in the DFT code, with the same PAW files. A threshold shift is the vacuum step of a blank, which is the same stack with a layer of HfO₂, less this stack's.", "check_against_measurements": "This method missed its check: for six elements, differences between mean shifts were 0.32 V off, where 0.25 was allowed and predicting no change gives 0.44. That supports a large change's direction, and not its size. The other quantities are unchecked. No measured shift was compared for Zr.", "limits": "There is no silicon channel, gate metal or fixed charge, and the layer was put at the interface by hand. The potentials have no explicit long-range electrostatics. PET-MAD's energies favour large dipoles more than r²SCAN's do, so it probably exaggerates differences between layers. The slab's free faces can set its gap. The melt's height is fixed by an assumed volume for each oxide, which the added thickness mostly repeats.", "note": "This is one small glass. Its step scatters from glass to glass by 0.6 to 1.2 V, depending on the layer, so only the mean of many is a prediction. A state's shares are as the DFT code divides it among the atoms, and another division would give other shares.", "zero_of_the_shifts": "The blank only adds HfO₂ to HfO₂, which should shift nothing, yet its vacuum step lies 0.26 ± 0.05 V from that of the stack with no layer, for an unknown cause. So the zero of these shifts is unsure by about that much, and those from the blank were mostly more negative than the measured ones.", "threshold_shift_of_all_cells_V": {"mean": -0.582, "standard_error": 0.071, "cells": 128, "mean_from_the_stack_with_no_layer": -0.317}, "r2SCAN": {"vacuum_step_hafnia_less_silica_eV": 0.089, "slab_gap_eV": 4.082, "highest_filled_state_shares": {"O": 0.95, "Si": 0.0, "Hf": 0.05, "Zr": 0.0, "La": 0.0}, "lowest_empty_state_shares": {"O": 0.65, "Si": 0.21, "Hf": 0.01, "Zr": 0.02, "La": 0.1}, "threshold_shift_V": -0.856, "largest_force_left_eV_per_angstrom": 0.187, "dopants": {"La": {"effective_coordination_number": 5.1, "oxygen_bond_angstrom": 2.412, "share_of_its_oxygens_on_Si": 0.41, "share_of_its_oxygens_on_Hf": 0.5}, "Zr": {"effective_coordination_number": 5.48, "oxygen_bond_angstrom": 2.114, "share_of_its_oxygens_on_Si": 0.08, "share_of_its_oxygens_on_Hf": 0.75}}, "Si_O_Si_bridges": 44, "oxygens_on_one_Si": 8, "O_O_bonds": 0}, "structure_from_the_learned_potentials": {"cell_angstrom": [10.5, 10.5, 30.0], "elements": "O Si Si O O Si Si O O Si O O O O O O Si Si O O O O O Si O O O O O Si O O Si Si Si O O O O O Si O Si O O Si O Si O O O O O O Si Si Si O Si O Si O O O O O Si Si Si O O O O O Hf O O O O O Hf O Hf O Hf O O O O Hf O O O O O Hf O Hf Hf O Hf O O Hf Hf O O O O Hf O O Hf O O Hf Hf O Hf Hf O Hf Hf O O O Hf O O O O Hf O Hf O O Hf Hf O O O O O O O O Zr La O Zr La La O O La O O O O O La O O La O", "tags": "100010010110110111110011000011111010011100101100100110011100101100100111222212212121221211222221122221211212112212211212111111212112211222111111111111111111111111111", "positions_angstrom": [[1.17, 3.994, 15.161], [0.858, 0.258, 6.776], [0.683, 7.931, 6.428], [0.767, 7.976, 8.058], [0.764, 3.002, 18.9], [5.648, 7.048, 6.682], [1.409, 3.101, 6.841], [4.146, 6.529, 10.541], [6.904, 7.275, 5.63], [2.681, 1.372, 14.072], [9.796, 1.176, 11.878], [8.52, 2.298, 8.303], [7.122, 1.558, 10.389], [5.445, 0.22, 11.778], [2.857, 6.079, 8.148], [3.342, 2.821, 13.749], [0.537, 7.782, 11.742], [6.72, 0.073, 10.836], [9.58, 7.129, 11.294], [1.47, 8.329, 10.44], [10.346, 3.455, 6.583], [1.143, 9.414, 5.894], [1.648, 5.184, 10.22], [9.629, 10.135, 11.394], [4.306, 6.373, 6.026], [8.108, 4.556, 7.082], [7.948, 8.412, 7.715], [8.141, 2.042, 5.83], [6.738, 7.256, 11.138], [7.89, 2.778, 9.702], [10.495, 9.208, 12.377], [1.33, 6.864, 12.759], [5.244, 6.952, 11.701], [8.178, 8.204, 6.094], [4.695, 9.846, 12.933], [1.36, 10.481, 8.299], [1.685, 6.778, 5.9], [1.055, 1.538, 13.992], [6.317, 9.547, 9.675], [10.314, 3.54, 12.983], [8.206, 0.493, 6.384], [6.148, 6.028, 7.831], [6.743, 4.897, 13.403], [6.993, 0.261, 7.479], [6.101, 10.01, 18.805], [0.201, 2.871, 14.486], [1.627, 2.932, 8.428], [8.802, 3.104, 6.907], [10.017, 9.836, 9.852], [5.395, 8.51, 7.412], [6.852, 3.969, 9.333], [9.141, 3.304, 10.606], [9.339, 2.432, 15.208], [9.749, 0.4, 6.898], [2.838, 5.842, 6.554], [1.993, 3.582, 9.848], [8.161, 6.396, 11.061], [3.249, 0.061, 13.205], [6.639, 9.308, 8.147], [1.596, 1.596, 6.208], [10.264, 2.707, 11.612], [2.412, 4.269, 6.268], [8.79, 9.653, 14.919], [8.005, 9.96, 11.649], [9.667, 7.594, 5.904], [8.064, 9.692, 5.389], [3.17, 5.602, 9.66], [0.899, 9.18, 9.149], [7.376, 5.182, 8.399], [8.285, 5.983, 9.478], [6.952, 5.749, 14.806], [3.603, 3.983, 9.78], [4.632, 6.559, 22.8], [4.302, 8.309, 24.611], [3.153, 10.059, 24.185], [7.11, 4.809, 24.564], [8.804, 6.632, 18.966], [9.555, 8.312, 24.608], [7.153, 10.063, 22.605], [6.063, 4.868, 20.982], [0.489, 1.309, 23.078], [8.588, 1.237, 20.767], [5.746, 4.808, 23.086], [8.564, 8.413, 20.624], [3.156, 3.059, 24.182], [1.858, 4.815, 24.561], [4.554, 8.053, 17.087], [7.159, 6.553, 22.603], [6.134, 3.09, 19.128], [7.372, 10.049, 20.42], [4.629, 3.059, 22.792], [4.628, 10.062, 22.8], [9.88, 6.563, 22.795], [1.857, 1.309, 24.551], [9.554, 4.815, 24.611], [2.205, 10.071, 20.452], [3.271, 8.316, 20.633], [8.409, 6.56, 24.188], [5.744, 1.312, 23.089], [9.552, 1.305, 24.606], [8.407, 3.06, 24.193], [4.945, 1.83, 17.252], [1.904, 3.063, 22.598], [2.11, 3.135, 20.473], [4.812, 4.859, 19.38], [7.159, 3.06, 22.607], [0.786, 10.115, 19.026], [9.88, 3.063, 22.803], [8.781, 10.185, 18.701], [8.179, 9.521, 16.756], [9.873, 10.06, 22.79], [7.113, 8.309, 24.556], [10.064, 1.289, 19.353], [1.904, 10.056, 22.598], [1.908, 6.559, 22.598], [7.498, 3.003, 20.551], [7.44, 6.61, 20.465], [4.298, 1.314, 24.61], [4.709, 8.258, 19.19], [3.156, 6.558, 24.186], [3.251, 1.376, 20.656], [4.755, 1.394, 19.262], [2.126, 6.513, 20.457], [3.573, 6.456, 18.974], [3.524, 3.211, 18.887], [0.79, 6.501, 18.902], [0.494, 4.814, 23.084], [0.752, 4.793, 20.886], [1.86, 8.311, 24.555], [0.763, 1.353, 20.969], [0.786, 8.27, 20.899], [8.407, 10.059, 24.187], [7.11, 1.314, 24.566], [10.074, 8.268, 19.171], [6.017, 8.335, 20.895], [4.3, 4.805, 24.605], [0.493, 8.313, 23.08], [5.742, 8.311, 23.086], [6.743, 3.345, 13.753], [6.025, 1.247, 20.915], [3.302, 4.794, 20.821], [5.35, 4.686, 17.244], [3.889, 5.658, 15.25], [8.728, 2.82, 18.793], [7.192, 7.812, 16.453], [9.841, 8.317, 17.106], [9.915, 4.832, 19.015], [9.156, 6.603, 15.774], [3.626, 10.132, 18.85], [5.466, 6.446, 16.303], [7.352, 3.111, 16.88], [4.772, 10.261, 16.363], [6.074, 6.586, 18.963], [5.653, 9.98, 14.205], [7.817, 0.921, 14.032], [5.341, 5.632, 12.69], [7.19, 0.772, 16.283], [2.992, 1.093, 15.637], [4.612, 8.267, 12.433], [9.097, 4.839, 17.079], [3.348, 3.363, 16.478], [8.548, 4.752, 20.553], [7.909, 5.327, 12.278], [2.676, 5.076, 13.455], [1.271, 2.691, 10.975]]}, "structure_after_r2SCAN": {"cell_angstrom": [10.5, 10.5, 30.0], "elements": "O Si Si O O Si Si O O Si O O O O O O Si Si O O O O O Si O O O O O Si O O Si Si Si O O O O O Si O Si O O Si O Si O O O O O O Si Si Si O Si O Si O O O O O Si Si Si O O O O O Hf O O O O O Hf O Hf O Hf O O O O Hf O O O O O Hf O Hf Hf O Hf O O Hf Hf O O O O Hf O O Hf O O Hf Hf O Hf Hf O Hf Hf O O O Hf O O O O Hf O Hf O O Hf Hf O O O O O O O O Zr La O Zr La La O O La O O O O O La O O La O", "tags": "100010010110110111110011000011111010011100101100100110011100101100100111222212212121221211222221122221211212112212211212111111212112211222111111111111111111111111111", "positions_angstrom": [[1.404, 4.012, 15.06], [0.858, 0.258, 6.776], [0.683, 7.931, 6.428], [0.767, 7.976, 8.058], [1.088, 3.313, 18.803], [5.648, 7.048, 6.682], [1.409, 3.101, 6.841], [4.168, 6.507, 10.524], [6.904, 7.275, 5.63], [2.805, 1.567, 13.817], [9.798, 1.186, 11.898], [8.52, 2.298, 8.303], [7.158, 1.562, 10.389], [5.486, 0.253, 11.785], [2.857, 6.079, 8.148], [3.226, 2.901, 13.031], [0.549, 7.809, 11.73], [6.745, 0.082, 10.838], [9.592, 7.173, 11.256], [1.49, 8.351, 10.434], [10.346, 3.455, 6.583], [1.143, 9.414, 5.894], [1.72, 5.131, 10.277], [9.639, 10.15, 11.389], [4.306, 6.373, 6.026], [8.108, 4.556, 7.082], [7.948, 8.412, 7.715], [8.141, 2.042, 5.83], [6.764, 7.269, 11.058], [7.911, 2.792, 9.71], [10.509, 9.23, 12.372], [1.309, 6.899, 12.766], [5.283, 6.98, 11.657], [8.178, 8.204, 6.094], [4.738, 9.864, 12.932], [1.36, 10.481, 8.299], [1.685, 6.778, 5.9], [1.17, 1.548, 14.009], [6.321, 9.567, 9.67], [10.438, 3.563, 12.934], [8.206, 0.493, 6.384], [6.148, 6.028, 7.831], [6.811, 5.036, 13.417], [6.993, 0.261, 7.479], [6.6, 9.949, 18.57], [0.362, 2.924, 14.443], [1.627, 2.932, 8.428], [8.802, 3.104, 6.907], [10.018, 9.84, 9.844], [5.395, 8.51, 7.412], [6.852, 3.969, 9.333], [9.165, 3.311, 10.605], [9.496, 2.556, 15.196], [9.749, 0.4, 6.898], [2.838, 5.842, 6.554], [2.048, 3.533, 9.857], [8.188, 6.415, 11.02], [3.304, 0.099, 13.176], [6.639, 9.308, 8.147], [1.596, 1.596, 6.208], [10.306, 2.7, 11.589], [2.412, 4.269, 6.268], [8.744, 9.66, 14.995], [8.024, 9.949, 11.638], [9.667, 7.594, 5.904], [8.064, 9.692, 5.389], [3.209, 5.563, 9.644], [0.899, 9.18, 9.149], [7.376, 5.182, 8.399], [8.322, 5.978, 9.442], [7.053, 6.057, 14.681], [3.65, 3.949, 9.692], [4.958, 6.861, 22.752], [4.628, 8.61, 24.563], [3.479, 10.361, 24.137], [7.437, 5.111, 24.516], [9.104, 6.938, 18.953], [9.881, 8.614, 24.56], [7.479, 10.364, 22.557], [6.396, 5.137, 20.952], [0.816, 1.611, 23.03], [8.901, 1.549, 20.725], [6.072, 5.11, 23.038], [8.901, 8.717, 20.603], [3.482, 3.36, 24.134], [2.184, 5.116, 24.513], [4.712, 8.31, 17.016], [7.485, 6.855, 22.555], [6.424, 3.406, 19.064], [7.692, 10.32, 20.37], [4.955, 3.361, 22.744], [4.954, 10.364, 22.752], [10.207, 6.864, 22.747], [2.183, 1.611, 24.503], [9.88, 5.116, 24.563], [2.532, 10.362, 20.415], [3.592, 8.611, 20.563], [8.735, 6.861, 24.14], [6.07, 1.613, 23.041], [9.878, 1.607, 24.558], [8.734, 3.362, 24.145], [5.104, 2.106, 17.25], [2.23, 3.365, 22.55], [2.366, 3.47, 20.444], [5.12, 5.172, 19.373], [7.486, 3.362, 22.558], [1.134, 10.419, 18.963], [10.206, 3.365, 22.754], [9.091, 10.519, 18.7], [8.189, 9.731, 16.956], [10.2, 10.361, 22.742], [7.439, 8.611, 24.508], [10.37, 1.599, 19.3], [2.23, 10.358, 22.55], [2.234, 6.861, 22.55], [7.812, 3.304, 20.486], [7.764, 6.898, 20.448], [4.624, 1.616, 24.562], [5.038, 8.506, 19.132], [3.482, 6.86, 24.138], [3.522, 1.7, 20.642], [4.985, 1.808, 19.259], [2.425, 6.816, 20.406], [3.857, 6.729, 18.918], [3.8, 3.541, 18.899], [1.09, 6.819, 18.834], [0.821, 5.115, 23.036], [1.054, 5.108, 20.827], [2.187, 8.613, 24.507], [1.056, 1.676, 20.911], [1.117, 8.583, 20.85], [8.734, 10.36, 24.139], [7.436, 1.615, 24.518], [10.385, 8.556, 19.133], [6.333, 8.663, 20.861], [4.627, 5.107, 24.557], [0.82, 8.615, 23.032], [6.068, 8.612, 23.038], [6.811, 3.538, 13.949], [6.331, 1.487, 20.798], [3.617, 5.109, 20.808], [5.581, 5.009, 17.203], [4.0, 5.765, 15.193], [9.028, 3.122, 18.711], [7.328, 7.942, 16.51], [9.952, 8.641, 17.111], [10.177, 5.144, 18.882], [9.264, 7.061, 15.603], [4.06, 10.456, 18.858], [5.579, 6.707, 16.186], [7.62, 3.42, 16.77], [4.848, 10.56, 16.345], [6.364, 6.856, 19.003], [5.692, 9.953, 14.21], [7.932, 0.931, 14.079], [5.401, 5.677, 12.655], [7.321, 0.988, 16.268], [3.393, 1.62, 15.325], [4.648, 8.3, 12.371], [9.36, 5.182, 16.973], [3.506, 3.684, 16.537], [8.862, 5.033, 20.47], [7.946, 5.339, 12.223], [2.763, 5.151, 13.35], [1.268, 2.584, 10.883]]}, "run_times": ["melt and quench of 2 cells with the learned potential PET-MAD, 64 runs (165 atoms): 2,070 to 5,464 s each on 4 vCPUs (AMD EPYC, Intel Xeon).", "r²SCAN relaxation, 128 runs (165 atoms): 116 to 907 s each on 16 vCPUs (AMD EPYC, Intel Xeon).", "HSE06 single point, 4 runs (165 atoms): 551 to 879 s each on 16 vCPUs (AMD EPYC, Intel Xeon)."]}